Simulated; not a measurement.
{"formula": "La4AgGa2", "space_group": "R-3m", "property": "magnetic ground state among collinear orders", "method": {"name": "r²SCAN", "program": "dft", "known_error": "On metals with no moment on V to Ni or in an f shell in our tests, it told rightly whether a magnet has a net moment or is an antiferromagnet in 4 of 7, gave moments to 7 of 18 that have no magnetic order, and made weak magnets' moments several times too large. Its competing phases and elements may have used any of our builds. Put on one zero, their energies agreed within 0.13 meV per atom in nine of ten, but about one magnetic run in fifty ended in another state."}, "notes": ["The moments are spins alone, and a site's is that within a sphere whose radius is about 0.4 of its atom's shortest bond.", "A label such as La1 counts that element's sites, in the structure's order.", "The polarisation is averaged over about 0.1 eV."], "caution": "Some of these results are doubtful; see the notes after them.", "values": {"magnetic_order": "ferromagnetic", "kind_of_order_is_decided_in_this_method": false, "net_moment_μB_per_formula_unit": 0.95, "magnetisation_T": 0.053, "site_moments_μB": {"La1": 0.12, "La2": 0.07}, "spin_polarisation_at_fermi_level_percent": 15, "list_of_orders": [{"order": "parallel spins", "energy_meV_per_magnetic_atom": 0}, {"order": "no moments", "energy_meV_per_magnetic_atom": 3.3}]}, "structure": {"cell": {"a": 5.324, "c": 25.589}, "sites": [["La", "6c", 0, 0, 0.1279], ["La", "6c", 0, 0, 0.3798], ["Ag", "3a", 0, 0, 0], ["Ga", "6c", 0, 0, 0.2505]], "relaxed_in": "r²SCAN", "starting_structure": "a calculated one from the Alexandria database"}, "ground_state": {"method": "r²SCAN", "program": "dft", "energy_above_hull_meV_per_atom": 73}, "notes_on_the_results": {"notes": ["By their coarse meshes of k-points, the list's energies can be several meV off.", "The magnetic order is undecided, since the lowest states are too close to rank with confidence. One of them has no moments, and the values are for another. DFT often gives a metal weak moments that the real one lacks, so this one's may not be real.", "This is the lowest state found from seven collinear starts. The list's distances and energies, per La, are from rougher runs with fewer k-points, on the structure relaxed from parallel spins. With the full k-points, and relaxed only where that promised a gain, the best other state lies 1.9 meV per La higher."]}}